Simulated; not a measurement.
{"formula": "ScCoCuSi2", "space_group": "I-4m2", "property": "electric field gradients and quadrupole couplings", "method": {"name": "r²SCAN", "program": "dft", "known_error": "In our tests on 74 crystals, none a known magnet or with a U, 83 quadrupole couplings lay typically 10% from the measured ones, but small ones can be far off, and in four salts with nearly degenerate d orbitals Fe's Mössbauer splittings were mostly 1.6 to 3 times too large."}, "notes": ["The gradients are for atoms at rest. Vzz is the tensor's principal value of largest size. A coupling is the size of eQVzz/h, for the isotope's tabulated quadrupole moment Q (Stone, IAEA, INDC(NDS)-0833, 2021).", "The gradients are those of the magnetic state, whose order, uneven filling of the orbitals or slight distortion can give a site a gradient or an asymmetry that the structure's symmetry forbids. Where it makes a site's atoms differ, the largest is given. An NQR line leaves out the hyperfine field of that order, which would split it.", "The remaining notes are on the crystal's structure and ground state.", "r²SCAN puts the magnetic metals Cr, Fe and Co too low in energy beside many of their compounds, so one that has been made can seem unstable, most of all where that element is among its competing phases.", "r²SCAN can give a metal moments that are too large, or that the real one lacks, and can choose the wrong order."], "caution": "Some of these results are doubtful; see the notes after them.", "values": {"sites": {"Sc": {"Vzz_1e21_V_per_m2": 0.41, "asymmetry": 0.0, "isotope": "45Sc", "quadrupole_coupling_size_MHz": 2.2, "highest_NQR_line_MHz": 0.472}, "Co": {"Vzz_1e21_V_per_m2": -2.49, "asymmetry": 0.0, "isotope": "59Co", "quadrupole_coupling_size_MHz": 25.3, "highest_NQR_line_MHz": 5.42}, "Cu": {"Vzz_1e21_V_per_m2": 0.2, "asymmetry": 0.0, "Vzz_axis": "along c", "isotope": "63Cu", "quadrupole_coupling_size_MHz": 1.08, "highest_NQR_line_MHz": 0.539}, "Si": {"Vzz_1e21_V_per_m2": -0.69, "asymmetry": 0.14}}}, "structure": {"cell": {"a": 3.778, "c": 9.868}, "sites": [["Sc", "2a", 0, 0, 0], ["Co", "2c", 0, 0.5, 0.25], ["Cu", "2d", 0, 0.5, 0.75], ["Si", "4e", 0, 0, 0.3829]], "relaxed_in": "r²SCAN", "starting_structure": "a calculated one from the Alexandria database"}, "ground_state": {"method": "r²SCAN", "program": "dft", "energy_above_hull_meV_per_atom": 60, "magnetic_order": "ferromagnetic"}, "notes_on_the_results": {"notes": ["By Löwdin's projections, Cu's d orbitals hold 9.66 electrons, and dxy + dx²−y² − (dxz + dyz)/2 − dz² is −0.02, with z along the axis of Vzz. These counts move charge from anions to cations, so they compare only between sites with like neighbours, and to about 0.03 electron. A positive imbalance makes Vzz more positive, but uneven p orbitals, which aren't counted, often outweigh it.", "At Sc, Co and Si, a coarser mesh of k-points may change the gradient by up to a quarter, or by 0.04 × 10²¹ V/m² where it is small."]}, "run_times": {"this_property": ["r²SCAN single point with electric field gradients, 2 runs (5 atoms, spin-polarised): 24 s (3,087 k-points) and 40 s (5,400 k-points) on 16 vCPUs (AMD EPYC).", "r²SCAN single point (5 atoms, 1,568 k-points, spin-polarised): 79 s on 4 vCPUs (Intel Xeon).", "Together these used 22 vCPU-minutes."]}}